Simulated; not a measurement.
{"formula": "InNbF6", "space_group": "R-3", "property": "infrared spectrum", "method": {"name": "r²SCAN, from the harmonic vibrations at Γ and the Born charges", "program": "dft", "known_error": "In our tests of r²SCAN on 200 measured infrared and Raman lines of 41 crystals, half of the frequencies were within 1.6% and nine in ten within 7%, soft ones worst, but no intensity was compared with a measurement."}, "notes": ["By symmetry, the optical modes are 3Ag + 3Eg, seen in Raman spectra alone; and 4Au + 4Eu, seen in infrared spectra alone.", "Only a few kinds of bond are examined in naming a mode's motion, so it may also stretch others.", "The lines are at their harmonic, transverse frequencies. Stability away from Γ wasn't calculated. Intensities are areas, averaged over directions and for a mole of the formula as it's written. A relative one has the largest as 100, and is null where symmetry forbids the line. Brackets give the direction of the field that is absorbed. Only the main shares of the kinetic energy are given.", "The remaining notes are on the crystal's structure and ground state.", "The gap of a halide in r²SCAN is typically 25 to 35% too narrow, by our tests."], "caution": "Some of these results are doubtful; see the notes after them.", "structure": {"cell": {"a": 5.365, "c": 18.197}, "sites": [["In", "3a", 0, 0, 0], ["Nb", "3b", 0, 0, 0.5], ["F", "18f", -0.0133, 0.2814, 0.5614]], "relaxed_in": "r²SCAN", "starting_structure": "a calculated one, made by putting other elements into a structure from the Materials Project or the Crystallography Open Database and relaxing it with the learned potential PET-OMat"}, "values": {"infrared_active_lines": 8, "strongest_line_cm-1": 558, "its_intensity_km_per_mol": 1650, "total_intensity_km_per_mol": 3291, "highest_polar_longitudinal_frequency_cm-1": 694, "lines": [{"frequency_cm-1": 36, "symmetry": "Au (∥ c)", "relative_intensity": 12, "raman_active": false, "kinetic_energy": "In 62%, F 31%"}, {"frequency_cm-1": 46, "symmetry": "Eu (⊥ c)", "relative_intensity": 5, "raman_active": false, "kinetic_energy": "In 62%, F 25%"}, {"frequency_cm-1": 59, "symmetry": "Eg", "relative_intensity": null, "raman_active": true, "kinetic_energy": "F 100%", "motion": "turns NbF₆ groups"}, {"frequency_cm-1": 90, "symmetry": "Ag", "relative_intensity": null, "raman_active": true, "kinetic_energy": "F 100%", "motion": "turns NbF₆ groups"}, {"frequency_cm-1": 107, "symmetry": "Au (∥ c)", "relative_intensity": 2, "raman_active": false, "kinetic_energy": "F 99%", "motion": "bends NbF₆ groups"}, {"frequency_cm-1": 115, "symmetry": "Eu (⊥ c)", "relative_intensity": 1, "raman_active": false, "kinetic_energy": "F 96%", "motion": "bends NbF₆ groups"}, {"frequency_cm-1": 212, "symmetry": "Eu (⊥ c)", "relative_intensity": 13, "raman_active": false, "kinetic_energy": "F 71%, Nb 28%", "motion": "bends NbF₆ groups"}, {"frequency_cm-1": 227, "symmetry": "Au (∥ c)", "relative_intensity": 4, "raman_active": false, "kinetic_energy": "F 67%, Nb 32%", "motion": "bends NbF₆ groups"}, {"frequency_cm-1": 261, "symmetry": "Eg", "relative_intensity": null, "raman_active": true, "kinetic_energy": "F 100%", "motion": "bends NbF₆ groups"}, {"frequency_cm-1": 271, "symmetry": "Ag", "relative_intensity": null, "raman_active": true, "kinetic_energy": "F 100%", "motion": "bends NbF₆ groups"}, {"frequency_cm-1": 543, "symmetry": "Eg", "relative_intensity": null, "raman_active": true, "kinetic_energy": "F 100%", "motion": "stretches Nb–F antisymmetrically"}, {"frequency_cm-1": 558, "symmetry": "Eu (⊥ c)", "relative_intensity": 100, "raman_active": false, "kinetic_energy": "F 71%, Nb 28%", "motion": "stretches Nb–F antisymmetrically"}, {"frequency_cm-1": 589, "symmetry": "Au (∥ c)", "relative_intensity": 63, "raman_active": false, "kinetic_energy": "F 68%, Nb 31%", "motion": "stretches Nb–F antisymmetrically"}, {"frequency_cm-1": 658, "symmetry": "Ag", "relative_intensity": null, "raman_active": true, "kinetic_energy": "F 100%", "motion": "stretches Nb–F symmetrically"}]}, "ground_state": {"method": "r²SCAN", "program": "dft", "energy_above_hull_meV_per_atom": 24, "magnetic_order": "none"}, "notes_on_the_results": {"notes": ["The Born charges, as means over directions and each element's atoms, are 1.84 for In, 5.61 for Nb and −1.24 for F. A line's dipole needn't follow from the mean Born charges, since their principal values run from 1.49 to 2.55 for In and from −2.53 to −0.52 for F.", "The polar mode at 36 cm⁻¹ is so soft that a small error in the forces would move it far.", "The remaining notes are on the crystal's structure and ground state.", "The crystal's relaxation moved far from the starting structure.", "The crystal lies 24 meV per atom above another structure of this formula, one from our own calculations in space group P2/c."]}, "run_times": {"this_property": ["r²SCAN DFPT Γ-point phonons, permittivity and Born charges with their ground state (8 atoms, 81 k-points, further k-points of its own for the field's response): 20 s on 16 vCPUs (AMD EPYC)."]}}